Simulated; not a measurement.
{"step": "MoN(CO)2* → MoN(CO)* + CO*", "face": "β-Mo₂N(001)", "about": "Part of a network of reactions for the thermal atomic layer deposition of Mo2N on itself. The slab was cut from the crystal at rev-vdW-DF2's lattice (a = 4.244, c = 7.987 Å), and is 10.3 Å thick, with its lowest 67% of atoms held and Mo and N outermost. In rev-vdW-DF2 it had the lowest surface energy of 12 endings with the film's own formula, of 8 low-index faces that aren't polar, each in its smallest cell. In rev-vdW-DF2's tests of this slab with Cl, CO and an adatom, a finer k-mesh than the energies' moved an energy of adsorption by up to 0.03 eV (1.3%), a wider cell (where the site was the same) by 0.01 eV (0.4%), and more held layers by 0.01 eV (0.6%), where the percentages are of those energies' mean size. In rev-vdW-DF2 3.5% of the bulk crystal's phonon modes are imaginary, down to 125i cm⁻¹, so it may distort, though this slab didn't. By that functional's static energies this ending would take up more N wherever the film is stable, so a lone fragment here binds to a face that would probably be partly covered. Vibrations are taken on a rigid slab, so by the reduced mass the stretch of a bond to one of its N, other than H's, can be a quarter or more too low. The film is taken to be this form of the crystal, though it may grow in another, or be amorphous.", "method": "Plane-wave PAW DFT in our DFT code. rev-vdW-DF2 made the structures and vibrations, from starts that learned potentials proposed, and r²SCAN+rVV10, optB88-vdW and RPBE are single points on those structures. optB88-vdW is close kin to rev-vdW-DF2, so their agreement shows little, and RPBE has no dispersion, so it binds large fragments too weakly. A star marks what is adsorbed. Each fragment is alone in its cell on a clean face, where a film that grows is crowded and rough. Energies are electronic, with no zero-point energy unless they say so. The slab is Mo72N36, with its lowest 72 atoms held, in a cell of 1.08 nm² by 27.5 Å, with a dipole correction. Its k-mesh is 2×2 shifted for structures and 3×3 shifted for energies, which are extrapolated from a Gaussian smearing of 0.2 eV. Each energy had a search for lower electronic states. rev-vdW-DF2's also tested for a magnet, and the other methods have spin only where it found one. Wavenumbers are with the slab held still, so by the reduced mass the stretch of a bond to one of its atoms is too low, by up to about half where that atom is much the lighter. Reactants and products are each at their lowest found, and apart, from runs that aren't among those timed here. Atoms count as bonded within 1.22 times the sum of their covalent radii plus 0.1 Å, and hollows of different stacking aren't told apart.", "search": "The learned potential PET-MAD began 18 scans and 40 guesses with the bonds half made, and refined the lowest, which it also tried at 24 other places. Another learned potential climbed from 32 copies of the lowest tops. A second search began from a low pose of MoN(CO)2* that DFT had relaxed. DFT tried 4 of the lowest paths, and a lower one may exist. Moves between sites and conformers are taken to be faster than the step. One calculator jumped between all these structures, which is the likely cause of any warning on its trajectory's energy.", "known_errors": ["Against 15 barriers of small molecules on Ru, Rh, Ir and NiAl, derived from measurements (three are those of functionals that match molecular beams, one of them RPBE), the mean absolute error was 0.41 eV (46% of the mean size) in rev-vdW-DF2, 0.50 (55%) in r²SCAN+rVV10, 0.35 (39%) in optB88-vdW and 0.16 (18%) in RPBE. On average rev-vdW-DF2 put the 7 from the gas 0.56 eV (77%) too low, the 5 splittings on the surface 0.29 eV (31%) too low and the 3 recombinations 0.28 eV (22%) too high. In rev-vdW-DF2, 29 differences between them of over 0.2 eV (0.87 on average) were 58% off, and 86% had the right sign. So rev-vdW-DF2 missed our pass mark (0.2 eV and 25%, with differences under 50% off and 85% right in sign). RPBE met it. Trends between faces are barely tested. No measured case had a halogen, a precursor or a large ligand, or was on Mo or a silicide.", "In all 26 whole reactions that were checked against tabulated enthalpies (of metal halides, carbonyls and RuO₄), all four methods put the way from the gaseous precursor to the film too far uphill, by a mean 1.6 to 1.9 eV a molecule (47% to 57% of the mean size). Their spread doesn't show this error, and how it's shared among the steps is unknown.", "A random 162 steps were searched again on PET-MAD alone, about three times as hard and from another seed. In rev-vdW-DF2 its top was over 0.1 eV lower (about 14% of a typical barrier) in 24, and that much higher in 11. Only 10 of the lower ones were converged saddles that lead to the products, and those were at most 0.5 eV lower.", "As a test of the program alone, VASP made r²SCAN+rVV10 single points on the same structures for 1099 steps of smaller fragments without spin. Its barriers differed from our DFT code's by a mean 0.004 eV (0.6% of their mean size), and by at most 0.03."], "outcome": "The top is a saddle that was converged on DFT's forces, with a negative curvature along its mode. DFT relaxations from its two sides gave the structures before and after it. Those could stop at 0.05 eV/Å, so either may be a shelf and no true minimum. The saddle's mode hardly changes the reacting Mo–C distance, so it's mainly another motion, such as a turn, a slide or an approach to the slab.", "top_above_the_reactants_eV": {"rev-vdW-DF2": 0.63, "r²SCAN+rVV10": 0.74, "optB88-vdW": 0.67, "RPBE": 0.96, "range": "0.33 eV, 44% of their mean size (0.11 eV without RPBE)"}, "reaction_energy_eV": {"rev-vdW-DF2": 0.17, "r²SCAN+rVV10": 0.39, "optB88-vdW": 0.23, "RPBE": 0.0, "range": "0.39 eV, 197% of their mean size (0.22 eV without RPBE)", "signs": "too near zero to tell"}, "rates": {"about": "By transition-state theory, at kT/h over the highest in free energy of the top and the two sides, with no tunnelling, diffusion or count of equivalent paths. Where two fragments meet, a constant is per site, and is to be multiplied by both coverages. The adsorbate's atoms vibrate harmonically on a rigid slab, with imaginary modes and those under 50 cm⁻¹ raised to that, which understates the entropy of what is loosely bound.", "°C": [200, 300, 400], "forward": {"rev-vdW-DF2_zero_point_change_to_the_top_eV": -0.04, "rev-vdW-DF2_prefactor_over_the_top_at_300_°C_per_s": "2.3e+12", "log10_rate_constant_per_s": {"rev-vdW-DF2": [6.1, 7.2, 8.0], "r²SCAN+rVV10": [4.9, 6.2, 7.1], "optB88-vdW": [5.7, 6.9, 7.7], "RPBE": [2.6, 4.3, 5.5], "range": [3.5, 2.9, 2.5], "range_without_RPBE": [1.2, 1.0, 0.9]}}, "backward": {"rev-vdW-DF2_zero_point_change_to_the_top_eV": -0.03, "rev-vdW-DF2_prefactor_over_the_top_at_300_°C_per_s": "6.6e+11", "log10_rate_constant_per_s": {"rev-vdW-DF2": [7.3, 8.1, 8.6], "r²SCAN+rVV10": [8.4, 9.0, 9.4], "optB88-vdW": [7.5, 8.2, 8.7], "RPBE": [1.9, 3.7, 4.9], "range": [6.5, 5.3, 4.5], "range_without_RPBE": [1.1, 0.9, 0.8]}}}, "in_rev-vdW-DF2": {"apart": {"MoN(CO)2*": "Mo to 4 Mo and 1 N; C to 1 Mo (×2); O to 1 Mo; N to 2 Mo", "MoN(CO)*": "Mo to 4 Mo; C to 1 Mo; N to 1 Mo", "CO*": "C to 4 Mo; O to 1 Mo"}, "along_the_path": {"before": {"eV_against_the_top_on_the_structures_mesh": -0.09, "parting_Mo1–C4_Å": 2.37, "bonded": "Mo to 4 Mo and 1 N; C to 2 Mo; O to 2 Mo (×2); C to 3 Mo; N to 2 Mo"}, "top": {"eV_against_the_top_on_the_structures_mesh": 0.0, "parting_Mo1–C4_Å": 2.55, "bonded": "Mo to 4 Mo and 1 N; C to 2 Mo; O to 1 Mo; C to 3 Mo; O to 2 Mo; N to 2 Mo"}, "after": {"eV_against_the_top_on_the_structures_mesh": -0.08, "parting_Mo1–C4_Å": 3.34, "bonded": "Mo to 4 Mo and 1 N; C to 1 Mo; O to 1 Mo; C to 4 Mo; O to 2 Mo; N to 2 Mo"}}, "at_the_top": {"bonds_to_the_slab_Å": {"Mo1–N(s)": [1.98], "Mo1–Mo(s)": [2.6, 2.71, 2.77, 2.89], "C2–Mo(s)": [2.3, 2.57], "O3–Mo(s)": [2.23], "C4–Mo(s)": [2.09, 2.11, 2.65], "O5–Mo(s)": [2.2, 2.27], "N6–Mo(s)": [1.96, 2.03]}, "own_bonds_Å": {"Mo1–C2": 2.04, "C2–O3": 1.27, "Mo1–C4": 2.55, "C4–O5": 1.34, "Mo1–N6": 2.06}, "bader_charge_e": -2.39, "bader_charges_e": {"Mo1": 1.09, "C2": 0.1, "O3": -1.16, "C4": -0.14, "O5": -1.1, "N6": -1.19}, "work_function_eV": {"clean": 4.15, "with_it": 4.43}, "d_band_centre_of_the_bonded_atoms_when_clean_eV": -0.31, "largest_move_of_a_slab_atom_Å": 0.5, "wavenumbers_cm-1": "47i 98 142 215 253 275 291 331 333 366 388 399 435 465 548 618 1051 1293", "structure_Å": "Mo1 0.00 0.00 1.48; C2 0.20 -2.03 1.43; O3 0.32 -3.29 1.56; C4 -2.45 0.29 0.85; O5 -3.71 0.26 1.32; N6 0.10 2.05 1.35; Mo(s) -1.41 1.95 0.11; Mo(s) 1.45 -1.20 -0.31; N(s) -0.08 0.31 -0.47; Mo(s) 1.46 1.88 -0.16; Mo(s) -1.62 -1.32 -0.24; Mo(s) 1.39 -4.10 -0.23; Mo(s) -4.46 1.64 -0.23; Mo(s) -4.48 -1.15 -0.29"}}, "run_times": ["a search for a fragment's poses with the learned potential PET-MAD (114 atoms): 1,492 s on 16 vCPUs (AMD EPYC).", "a search for a step's saddles with the learned potential PET-MAD, 2 runs (114 atoms): 1,679 to 2,737 s each on 16 vCPUs (AMD EPYC, Intel Xeon).", "rev-vdW-DF2 search for a saddle and its ends in our DFT code, with the learned potential PET-MAD choosing the steps, 3 runs (114 atoms): 1,344 to 5,610 s each on 16 vCPUs (AMD EPYC, Intel Xeon).", "rev-vdW-DF2 relaxation of a slab in our DFT code (108 atoms): 56 s on 16 vCPUs (AMD EPYC).", "rev-vdW-DF2 single point on a slab in our DFT code, with a search for lower electronic states, 3 runs (108 to 114 atoms): 31 to 1,487 s each on 16 vCPUs (AMD EPYC, Intel Xeon).", "r²SCAN+rVV10 single point on a slab in our DFT code, with a search for lower electronic states, 2 runs (108 to 114 atoms): 227 to 554 s each on 16 vCPUs (AMD EPYC, Intel Xeon).", "optB88-vdW single point on a slab in our DFT code, with a search for lower electronic states, 2 runs (108 to 114 atoms): 95 to 110 s each on 16 vCPUs (Intel Xeon).", "RPBE single point on a slab in our DFT code, with a search for lower electronic states, 2 runs (108 to 114 atoms): 92 to 122 s each on 16 vCPUs (AMD EPYC, Intel Xeon).", "searches for saddles and their ends with a learned potential, and not DFT (114 atoms): 28 s on one shared H100.", "rev-vdW-DF2 force constants of an adsorbate by finite differences in our DFT code (114 atoms): 2,171 s on 16 vCPUs (Intel Xeon)."]}